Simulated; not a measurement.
{"formula": "Mg2CoRh5B2", "space_group": "P4/mbm", "property": "dilute substitutional solute", "of": {"solute": "Al"}, "method": {"name": "r²SCAN supercell, relaxed in a fixed cell and corrected for its strain", "program": "dft", "known_error": "In pure non-magnetic metals, plain r²SCAN missed 22 measured heats of solution by 0.13 eV on average and up to 0.5, 32 changes of volume by 0.6 Å³ and up to 3.8, with transition metals' the worst, and 18 bindings with a vacancy by 0.07 eV and up to 0.2, and all three heats at saturation were 0.3 to 0.7 eV too high; no compound was checked; no magnet was checked in this functional."}, "notes": ["An element's sites are numbered in the order in which the structure lists them.", "The remaining notes are on the crystal's structure and ground state.", "r²SCAN can give a metal moments that are too large, or that the real one lacks, and can choose the wrong order."], "values": {"replaces": "Co", "heat_of_solution_from_its_element_eV": -3.02, "chemical_potential_of_the_replaced_atom_for_that_heat_from_its_element_eV": -0.5, "heat_of_solution_at_saturation_eV": -0.05, "change_of_volume_Å3_per_solute_atom": 0.6}, "structure": {"cell": {"a": 9.312, "c": 2.901}, "sites": [["Mg", "4g", 0.1761, 0.6761, 0], ["Co", "2a", 0, 0, 0], ["Rh", "2c", 0, 0.5, 0.5], ["Rh", "8j", 0.0712, 0.2151, 0.5], ["B", "4g", 0.3734, 0.8734, 0]], "relaxed_in": "r²SCAN", "starting_structure": "a calculated one from the Materials Cloud three-dimensional crystals database, as copied in the data set Massive Atomic Diversity"}, "ground_state": {"method": "r²SCAN", "program": "dft", "energy_above_hull_meV_per_atom": 0, "magnetic_order": "ferromagnetic"}, "notes_on_the_results": {"notes": ["One atom of Al took the place of one of Co or Mg or B or Rh in a ferromagnetic supercell of 80 atoms that repeats every 11.0 Å, and the atoms were relaxed in the fixed cell. Each of five unlike sites was calculated.", "Its heat of solution on Co is −3.02 eV, counted from fcc Al (space group Fm-3m), so dissolving it gives off heat. That is for the growth of the host that favours the solute most, with a chemical potential, counted from the element at 0 K, of −0.50 eV for Co, in equilibrium with elemental Rh, solid Mg₂Rh₅B₃ (structure by analogy) and solid Mg₃Rh₅B₂ from the Materials Project. The heat would be −1.84 eV on Mg, −0.62 eV on B, −0.30 eV on Rh2 and 0.33 eV on Rh1, in the growth that favours each. So those differences needn't be site preferences. The Al prefers the site of Co to that of Mg by 1.40 eV where the host is grown poorest in Co, the site of Co to that of Mg by 0.72 eV where it is poorest in Mg, the site of Co to that of Mg by 1.39 eV where it is poorest in B, and the site of Co to that of Mg by 1.37 eV where it is poorest in Rh. At saturation the heat on Co is −0.05 eV, with chemical potentials, counted from the elements at 0 K, of −2.97 eV for Al and −0.50 eV for Co, in equilibrium with solid Mg₂Rh₅AlB₂ from Alexandria. That heat depends on how stable solid Mg₂Rh₅AlB₂ really is, for which only a predicted structure was used. With little or no cost even then, it may dissolve far beyond the dilute limit, or form a compound that isn't listed.", "With the Al on Co, relaxing moves the nearest atoms: 8 Rh by under 0.01 Å; 2 Co by 0.02 Å outwards. The Al stays on the site, and as nearest neighbours has 8 Rh at 2.56 Å and 2 Co at 2.92 Å. By the cell's stress and the host's bulk modulus, each atom of Al would swell the crystal by 0.6 Å³, or 5% of a mean atom's volume. The Al has next to no moment. It changes the crystal's net moment by −3.71 μB.", "On Mg the Al would change the volume by −1.7 Å³, and has 3 B at 2.58 to 2.91 Å, 10 Rh at 2.71 to 2.88 Å and 2 Mg at 2.90 Å. On B it would change the volume by +11.2 Å³, and has 6 Rh at 2.31 to 2.34 Å and 1 Mg at 2.66 Å. On Rh2 it would change the volume by +1.5 Å³, and has 2 B at 2.33 Å, 2 Co at 2.49 Å and 2 Rh at 2.67 to 2.78 Å. On Rh1 it would change the volume by +3.1 Å³, and has 4 B at 2.31 Å and 4 Rh at 2.57 Å.", "No site between the atoms was calculated. Each cell was relaxed again after the Al had been pushed 0.3 Å off its place, so that no symmetry could hold it. That gained no more than 0.02 eV. A lower form may still have been missed. Zero-point motion and the entropy of vibrations are left out."]}, "run_times": {"this_property": ["Choice of a supercell: 3 s on 16 vCPUs (AMD EPYC).", "r²SCAN single point, 8 runs (spin-polarised): from 53 s (20 atoms, 768 k-points) to 20 min (80 atoms, 192 k-points) on 16 vCPUs, summing to 67 min.", "r²SCAN relaxation in a fixed cell, 15 runs (80 atoms, 3×3×3 k-mesh, spin-polarised): from 69 s (4 steps) to 11 min (5 steps) on 16 vCPUs (Intel Xeon), summing to 85 min.", "Together these used 41 vCPU-hours.", "Its runs, timed or not, include those on the perfect crystal, but not any shared ones behind its elements' energies and its competing phases."]}}